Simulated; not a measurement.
{"material": "amorphous SiO₂/largely crystalline HfO₂ with an oxide layer of 75% Tb and 25% Ti", "family": "dipole layers between amorphous silica and largely crystalline hafnia", "design": {"dopant": "Ti", "codopant": "Tb", "share": 75}, "added_cations_1e14_per_cm2": {"Tb": 5.44, "Ti": 1.81}, "method": "Learned potentials made this structure. NEP89 quenched the two films, and PET-MAD relaxed them, and then, with every mass set to 25 u, melted the middle of the stack at 5000 K, held it at 3200 K for 4.5 ps, cooled it to 1400 K in 9 ps and then to 100 K, and relaxed it. r²SCAN in our DFT code at 500 eV (PAW, Γ point, dipole correction) then relaxed it for up to 12 steps, towards 0.12 eV/Å. Atoms tagged 0 stayed where the potentials put them, and those tagged 2 moved as one body. The undoped stacks' and crystalline oxides' values were calculated beforehand in our DFT code, with the same PAW files. A threshold shift is the vacuum step of a blank, which is the same stack with a layer of HfO₂, less this stack's. The learned potential is poor for open 4f shells, so it melted Y in place of Tb, and only the DFT relaxation tells the two apart. There Tb is trivalent, with its 4f electrons held in the core, so their levels are left out of the gap.", "check_against_measurements": "This method missed its check: for six elements, differences between mean shifts were 0.32 V off, where 0.25 was allowed and predicting no change gives 0.44. That supports a large change's direction, and not its size. The other quantities are unchecked. No measured shift was compared for Tb. Measured with Ti alone, in other stacks: about +0.25 V for 1 nm of its oxide (Maeng et al., Applied Physics Letters 96, 082905, 2010).", "limits": "There is no silicon channel, gate metal or fixed charge, and the layer was put at the interface by hand. The potentials have no explicit long-range electrostatics. PET-MAD's energies favour large dipoles more than r²SCAN's do, so it probably exaggerates differences between layers. The slab's free faces can set its gap. The melt's height is fixed by an assumed volume for each oxide, which the added thickness mostly repeats.", "note": "This is one small glass. Its step scatters from glass to glass by 0.6 to 1.2 V, depending on the layer, so only the mean of many is a prediction. A state's shares are as our DFT code divides it among the atoms, and another division would give other shares.", "caution": "Some of these results are doubtful; see the notes after them.", "zero_of_the_shifts": "The blank only adds HfO₂ to HfO₂, which should shift nothing, yet its vacuum step lies 0.26 ± 0.05 V from that of the stack with no layer, for an unknown cause. So the zero of these shifts is unsure by about that much, and those from the blank were mostly more negative than the measured ones. This layer's mean shift is negative from the blank and positive from the stack with no layer, so the calculation doesn't show which way it moves a threshold.", "threshold_shift_of_all_cells_V": {"mean": -0.257, "standard_error": 0.068, "cells": 128, "mean_from_the_stack_with_no_layer": 0.008}, "r2SCAN": {"vacuum_step_hafnia_less_silica_eV": -2.491, "slab_gap_eV": 3.442, "highest_filled_state_shares": {"O": 0.95, "Si": 0.04, "Hf": 0.0, "Ti": 0.0, "Tb": 0.01}, "lowest_empty_state_shares": {"O": 0.27, "Si": 0.0, "Hf": 0.08, "Ti": 0.63, "Tb": 0.02}, "threshold_shift_V": 0.106, "largest_force_left_eV_per_angstrom": 0.077, "dopants": {"Tb": {"effective_coordination_number": 5.65, "oxygen_bond_angstrom": 2.27, "share_of_its_oxygens_on_Si": 0.41, "share_of_its_oxygens_on_Hf": 0.63}, "Ti": {"effective_coordination_number": 4.31, "oxygen_bond_angstrom": 1.836, "share_of_its_oxygens_on_Si": 0.11, "share_of_its_oxygens_on_Hf": 0.78}}, "Si_O_Si_bridges": 42, "oxygens_on_one_Si": 12, "O_O_bonds": 0}, "structure_from_the_learned_potentials": {"cell_angstrom": [10.5, 10.5, 29.0], "elements": "O Si Si Si O O O Si O O O Si Si O Si O Si Si Si O Si O O Si O O O Si Si O O O O O Si O O Si O O Si O O O O Si O O Si O O O O Si O Si O O O Si Si O O Si O O O O O O O O Hf O O Hf O O O O Hf O O Hf Hf O Hf O O O Hf O Hf O O O O O Hf O Hf O O O Hf O O Hf O O Hf Hf O O Hf O O O O Hf Hf O O O O Hf O Hf O O Hf O O O Hf O O O Hf O Hf O O Hf O O O Ti O Tb Ti O Tb Tb Tb Tb Tb O O O O O O O O", "tags": "111000111110010001101110010110011100010110000011001010110000011100100001212122111212211222111112212121112212111121222211221111222212112222221121111111111111111111111", "positions_angstrom": [[2.924, 1.399, 13.534], [4.414, 4.506, 11.285], [6.583, 7.142, 9.138], [1.159, 3.825, 5.926], [6.919, 7.622, 5.941], [6.469, 1.469, 6.163], [10.311, 4.061, 9.863], [9.315, 3.378, 10.979], [9.971, 0.073, 13.66], [8.244, 1.938, 14.211], [3.359, 8.555, 10.788], [8.874, 3.632, 6.251], [10.361, 4.846, 8.426], [3.599, 3.353, 12.182], [3.841, 4.795, 5.729], [1.033, 4.197, 7.512], [7.846, 0.888, 6.84], [8.177, 0.962, 9.981], [3.224, 10.037, 10.152], [4.77, 3.497, 5.33], [7.274, 5.412, 11.51], [9.789, 0.734, 10.012], [5.384, 9.988, 14.786], [8.081, 8.376, 6.825], [1.217, 0.791, 8.162], [8.637, 4.588, 11.803], [1.856, 8.238, 7.343], [4.692, 8.576, 14.42], [0.483, 10.47, 9.329], [8.982, 2.022, 6.544], [10.392, 9.069, 8.795], [5.994, 4.381, 11.515], [5.718, 7.822, 10.329], [7.095, 6.458, 12.698], [2.26, 1.358, 7.06], [3.602, 4.779, 7.328], [3.718, 9.927, 8.553], [9.744, 1.71, 13.596], [2.317, 4.683, 5.137], [8.122, 2.582, 10.23], [4.042, 1.687, 12.352], [7.567, 8.204, 8.384], [1.594, 2.268, 5.911], [10.159, 4.002, 5.299], [4.715, 6.122, 5.408], [6.066, 3.047, 6.214], [4.023, 6.075, 11.567], [7.477, 0.162, 11.164], [0.318, 7.854, 7.819], [0.245, 6.421, 8.592], [1.65, 10.272, 10.401], [8.157, 9.908, 6.284], [5.498, 1.599, 12.918], [4.162, 3.597, 8.271], [10.011, 2.39, 12.115], [4.519, 7.631, 11.395], [7.372, 3.883, 5.689], [3.384, 2.216, 7.872], [7.768, 0.681, 8.426], [3.17, 9.232, 7.176], [5.41, 7.195, 6.418], [4.021, 4.064, 9.783], [7.389, 5.994, 9.96], [9.774, 9.216, 14.65], [5.585, 6.609, 7.933], [2.811, 0.039, 6.283], [3.915, 0.768, 10.986], [9.612, 7.793, 6.698], [8.996, 4.578, 7.574], [4.389, 8.449, 6.486], [5.712, 3.369, 7.785], [4.851, 8.362, 12.816], [4.316, 0.081, 23.434], [4.22, 5.068, 17.331], [5.789, 0.082, 22.049], [3.17, 0.088, 19.693], [3.024, 8.838, 23.806], [8.309, 7.08, 21.855], [4.473, 8.931, 20.075], [7.736, 2.819, 17.86], [0.979, 2.062, 18.32], [8.312, 3.581, 21.856], [7.156, 0.032, 18.252], [4.317, 3.581, 23.437], [6.901, 5.334, 22.341], [4.706, 7.375, 17.995], [0.849, 5.246, 18.267], [5.784, 7.082, 22.047], [0.218, 1.831, 23.857], [0.217, 8.832, 23.86], [5.934, 1.75, 18.366], [2.078, 5.392, 20.104], [8.47, 3.443, 19.645], [7.211, 1.8, 20.247], [4.664, 5.651, 20.026], [3.063, 0.082, 21.849], [5.464, 8.83, 23.862], [1.927, 8.861, 20.12], [9.568, 3.581, 23.438], [7.042, 5.165, 16.481], [1.65, 5.336, 22.335], [1.833, 1.74, 20.17], [0.196, 2.549, 14.594], [0.011, 3.553, 17.237], [1.654, 1.833, 22.334], [0.533, 7.084, 22.044], [7.164, 8.843, 20.263], [6.904, 1.831, 22.342], [9.617, 9.015, 19.536], [10.221, 4.261, 19.62], [5.85, 8.924, 18.629], [6.035, 5.59, 18.147], [5.788, 3.582, 22.05], [7.538, 5.323, 19.86], [1.653, 8.834, 22.333], [0.538, 0.083, 22.044], [0.215, 5.333, 23.86], [5.462, 5.333, 23.863], [1.191, 5.853, 16.111], [3.761, 3.836, 19.891], [9.566, 7.082, 23.437], [8.315, 0.075, 21.857], [4.556, 10.417, 17.946], [1.876, 0.244, 17.979], [3.426, 4.36, 15.039], [8.461, 0.109, 19.785], [3.061, 3.584, 21.853], [9.571, 0.079, 23.436], [8.275, 5.334, 23.811], [8.278, 1.834, 23.812], [8.525, 7.224, 19.685], [3.021, 5.338, 23.806], [4.406, 1.756, 19.792], [7.222, 7.388, 18.195], [6.902, 8.832, 22.34], [3.057, 7.091, 21.851], [0.536, 3.584, 22.045], [3.025, 1.834, 23.806], [4.314, 7.084, 23.435], [5.465, 1.831, 23.863], [3.325, 7.173, 19.733], [4.979, 2.147, 16.565], [8.275, 8.831, 23.813], [2.054, 3.209, 14.094], [1.241, 4.941, 13.444], [9.993, 6.708, 18.428], [2.338, 2.254, 16.061], [0.309, 6.05, 14.509], [8.159, 8.912, 14.546], [3.333, 6.636, 16.158], [3.696, 3.456, 16.592], [3.21, 8.713, 15.135], [3.574, 0.383, 15.872], [7.432, 6.765, 14.762], [7.033, 0.214, 13.28], [8.655, 3.523, 15.96], [0.64, 8.728, 18.022], [5.297, 7.25, 15.133], [2.486, 3.547, 18.283], [10.328, 9.446, 16.153], [9.739, 1.548, 19.245], [5.574, 3.681, 18.887], [9.186, 5.366, 14.848], [2.136, 7.066, 18.073], [0.014, 7.84, 14.092]]}, "structure_after_r2SCAN": {"cell_angstrom": [10.5, 10.5, 29.0], "elements": "O Si Si Si O O O Si O O O Si Si O Si O Si Si Si O Si O O Si O O O Si Si O O O O O Si O O Si O O Si O O O O Si O O Si O O O O Si O Si O O O Si Si O O Si O O O O O O O O Hf O O Hf O O O O Hf O O Hf Hf O Hf O O O Hf O Hf O O O O O Hf O Hf O O O Hf O O Hf O O Hf Hf O O Hf O O O O Hf Hf O O O O Hf O Hf O O Hf O O O Hf O O O Hf O Hf O O Hf O O O Ti O Tb Ti O Tb Tb Tb Tb Tb O O O O O O O O", "tags": "111000111110010001101110010110011100010110000011001010110000011100100001212122111212211222111112212121112212111121222211221111222212112222221121111111111111111111111", "positions_angstrom": [[3.165, 1.396, 13.482], [4.489, 4.547, 11.249], [6.614, 7.114, 9.098], [1.159, 3.825, 5.926], [6.919, 7.622, 5.941], [6.469, 1.469, 6.163], [10.355, 4.076, 9.838], [9.37, 3.392, 10.924], [10.288, 0.162, 13.364], [8.566, 2.025, 14.036], [3.354, 8.509, 10.736], [8.874, 3.632, 6.251], [10.361, 4.846, 8.426], [3.711, 3.335, 12.114], [3.841, 4.795, 5.729], [1.033, 4.197, 7.512], [7.846, 0.888, 6.84], [8.221, 0.949, 9.949], [3.242, 10.01, 10.136], [4.77, 3.497, 5.33], [7.353, 5.431, 11.425], [9.828, 0.75, 9.999], [5.701, 10.101, 14.62], [8.081, 8.376, 6.825], [1.217, 0.791, 8.162], [8.685, 4.579, 11.772], [1.856, 8.238, 7.343], [4.989, 8.708, 14.255], [0.509, 10.46, 9.328], [8.982, 2.022, 6.544], [10.392, 9.069, 8.795], [6.062, 4.42, 11.484], [5.753, 7.788, 10.278], [7.225, 6.551, 12.541], [2.26, 1.358, 7.06], [3.602, 4.779, 7.328], [3.718, 9.927, 8.553], [10.049, 1.77, 13.401], [2.317, 4.683, 5.137], [8.155, 2.561, 10.262], [4.229, 1.67, 12.253], [7.567, 8.204, 8.384], [1.594, 2.268, 5.911], [10.159, 4.002, 5.299], [4.715, 6.122, 5.408], [6.066, 3.047, 6.214], [4.077, 6.093, 11.594], [7.538, 0.087, 11.088], [0.318, 7.854, 7.819], [0.245, 6.421, 8.592], [1.679, 10.277, 10.407], [8.157, 9.908, 6.284], [5.706, 1.695, 12.761], [4.162, 3.597, 8.271], [10.251, 2.483, 11.958], [4.561, 7.644, 11.333], [7.372, 3.883, 5.689], [3.384, 2.216, 7.872], [7.768, 0.681, 8.426], [3.17, 9.232, 7.176], [5.41, 7.195, 6.418], [4.046, 4.104, 9.773], [7.453, 5.954, 9.866], [10.125, 9.337, 14.366], [5.585, 6.609, 7.933], [2.811, 0.039, 6.283], [4.003, 0.722, 10.943], [9.612, 7.793, 6.698], [8.996, 4.578, 7.574], [4.389, 8.449, 6.486], [5.712, 3.369, 7.785], [4.963, 8.473, 12.668], [4.87, 0.296, 23.057], [4.72, 5.188, 17.055], [6.342, 0.297, 21.672], [3.675, 0.288, 19.324], [3.577, 9.053, 23.43], [8.862, 7.295, 21.478], [4.993, 9.132, 19.731], [8.211, 2.974, 17.504], [1.47, 2.27, 17.933], [8.866, 3.796, 21.479], [7.636, 0.23, 17.879], [4.87, 3.796, 23.06], [7.454, 5.549, 21.964], [5.183, 7.543, 17.678], [1.306, 5.419, 17.952], [6.337, 7.297, 21.67], [0.771, 2.046, 23.48], [0.77, 9.048, 23.483], [6.422, 1.948, 18.001], [2.585, 5.6, 19.779], [8.959, 3.632, 19.269], [7.731, 1.992, 19.882], [5.184, 5.852, 19.699], [3.617, 0.297, 21.472], [6.018, 9.045, 23.486], [2.449, 9.061, 19.748], [10.122, 3.796, 23.061], [7.484, 5.312, 16.181], [2.204, 5.551, 21.958], [2.34, 1.934, 19.785], [0.514, 2.588, 14.403], [0.457, 3.778, 16.895], [2.207, 2.048, 21.957], [1.086, 7.3, 21.668], [7.669, 9.057, 19.882], [7.457, 2.046, 21.966], [10.12, 9.214, 19.158], [10.743, 4.383, 19.291], [6.329, 9.12, 18.258], [6.53, 5.788, 17.841], [6.342, 3.797, 21.673], [8.062, 5.537, 19.503], [2.206, 9.049, 21.956], [1.091, 0.298, 21.667], [0.769, 5.548, 23.483], [6.015, 5.548, 23.486], [1.552, 6.061, 15.783], [4.283, 4.043, 19.524], [10.12, 7.297, 23.06], [8.868, 0.29, 21.48], [5.031, 10.612, 17.63], [2.376, 0.409, 17.61], [3.769, 4.513, 14.757], [8.963, 0.31, 19.39], [3.615, 3.799, 21.476], [10.125, 0.294, 23.059], [8.828, 5.549, 23.434], [8.831, 2.049, 23.435], [9.011, 7.448, 19.31], [3.575, 5.553, 23.429], [4.903, 1.973, 19.424], [7.717, 7.593, 17.809], [7.456, 9.047, 21.963], [3.61, 7.306, 21.474], [1.09, 3.799, 21.668], [3.578, 2.05, 23.429], [4.867, 7.299, 23.058], [6.019, 2.046, 23.486], [3.841, 7.368, 19.379], [5.386, 2.329, 16.247], [8.828, 9.046, 23.436], [2.348, 3.314, 13.896], [1.55, 4.997, 13.17], [10.474, 6.887, 18.104], [2.672, 2.449, 15.88], [0.689, 6.217, 14.178], [8.508, 9.062, 14.364], [3.733, 6.717, 15.861], [4.119, 3.629, 16.294], [3.53, 8.834, 15.01], [3.856, 0.52, 15.657], [7.81, 6.924, 14.536], [7.306, 0.338, 13.187], [9.094, 3.676, 15.612], [1.152, 8.89, 17.654], [5.669, 7.399, 14.914], [2.938, 3.784, 17.961], [10.743, 9.618, 15.827], [10.228, 1.728, 18.826], [6.143, 3.876, 18.604], [9.584, 5.544, 14.527], [2.615, 7.195, 17.75], [0.338, 7.992, 13.744]]}, "notes_on_the_results": {"known_limit": "Where our DFT code holds a lanthanide's 4f shell in the core, it uses pslibrary's PAW files with an added f projector. That projector was set by agreement with VASP, so a repeat in VASP isn't wholly independent. "}, "run_times": ["melt and quench of 2 cells with the learned potential PET-MAD, 64 runs (165 atoms): 2,053 to 5,616 s each on 4 vCPUs (AMD EPYC, Intel Xeon).", "r²SCAN relaxation in our DFT code, 128 runs (165 atoms): 130 to 933 s each on 16 vCPUs (AMD EPYC, Intel Xeon).", "HSE06 single point in our DFT code, 4 runs (165 atoms): 661 to 766 s each on 16 vCPUs (AMD EPYC)."]}